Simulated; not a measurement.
{"formula": "Sr2AgSbO6", "space_group": "P2_1/c", "property": "Seebeck coefficient against doping and temperature", "of": {"carriers": "holes"}, "method": {"name": "Boltzmann equation at a constant relaxation time, on HSE06's bands with spin–orbit coupling, as our own script fitted them to its levels and r²SCAN's", "program": "The DFT code and BoltzTraP2 26.3.1", "known_error": "In our only tests with gaps over 1 eV in r²SCAN, on three oxides and TiCoSb, whose gaps reach 2.2 eV, it fell short of all 14 measured coefficients, typically by a third."}, "notes": ["BoltzTraP2 interpolated the bands from 270 k-points that symmetry leaves distinct, and misses further points near the edges by about 2 meV.", "Each mass is that of one parabolic band with as many holes and the same conductivity or Seebeck coefficient.", "The values without an axis are for grains of all orientations side by side. In so low a symmetry the axes are the conductivity's principal ones, which are found anew at each doping and temperature.", "While one sign of carrier conducts, the coefficient depends on how the relaxation time changes with energy, and not on its length. The second set of values has scattering in proportion to the density of states, which in doped crystals missed measurements by more, nearly always falling short, and sometimes had the wrong sign.", "Doping only moves the Fermi level in the static crystal's bands, which is crude at 10²¹ per cm³. Phonon drag and polarons are left out, and whether the crystal can be so doped or so heated isn't calculated.", "The remaining notes are on the crystal's structure and ground state.", "In our tests on oxides and fluorides of Cu or Ag that is beyond divalent, the gap in r²SCAN was typically 45 to 65% narrower than HSE06's, which may itself be too wide."], "caution": "Some of these results are doubtful; see the notes after them.", "values": {"net_doping_per_cm3": [1e+18, 1e+19, 1e+20, 1e+21], "seebeck_coefficient_microvolt_per_K": {"300 K": [724, 526, 329, 141], "600 K": [793, 595, 397, 201], "900 K": [834, 636, 437, 240]}, "seebeck_coefficient_with_scattering_by_density_of_states_microvolt_per_K": {"300 K": [675, 477, 281, 104], "600 K": [752, 554, 356, 161], "900 K": [797, 598, 400, 203]}, "seebeck_coefficient_by_axis_microvolt_per_K": {"best conducting": {"300 K": [706, 508, 311, 118], "600 K": [772, 574, 376, 180], "900 K": [818, 619, 421, 225]}, "second": {"300 K": [748, 550, 352, 161], "600 K": [807, 609, 410, 212], "900 K": [840, 642, 444, 245]}, "third": {"300 K": [764, 566, 370, 191], "600 K": [836, 637, 439, 240], "900 K": [865, 667, 468, 269]}}, "conductivity_over_relaxation_time_1e18_per_ohm_m_s": {"300 K": [0.0093, 0.093, 0.92, 8.2], "600 K": [0.0065, 0.065, 0.64, 5.9], "900 K": [0.0046, 0.046, 0.46, 4.3]}, "conductivity_over_relaxation_time_by_axis_1e18_per_ohm_m_s": {"best conducting": {"300 K": [0.017, 0.17, 1.7, 14], "600 K": [0.01, 0.1, 0.99, 8.6], "900 K": [0.0066, 0.066, 0.65, 5.9]}, "second": {"300 K": [0.008, 0.08, 0.8, 8.0], "600 K": [0.0065, 0.065, 0.65, 6.2], "900 K": [0.0049, 0.049, 0.49, 4.6]}, "third": {"300 K": [0.0029, 0.029, 0.29, 3.0], "600 K": [0.0029, 0.029, 0.29, 2.9], "900 K": [0.0025, 0.025, 0.24, 2.4]}}, "fermi_level_below_the_valence_band_top_eV": {"300 K": [-0.16, -0.1, -0.04, 0.04], "600 K": [-0.38, -0.26, -0.14, -0.01], "900 K": [-0.62, -0.44, -0.26, -0.07]}, "conductivity_mass_in_electron_masses": {"300 K": [3.0, 3.0, 3.1, 3.4], "600 K": [4.3, 4.3, 4.4, 4.8], "900 K": [6.1, 6.1, 6.1, 6.6]}, "seebeck_mass_in_electron_masses": {"300 K": [6.0, 6.0, 6.0, 5.6], "600 K": [5.1, 5.1, 5.1, 4.8], "900 K": [4.7, 4.7, 4.6, 4.5]}, "highest_power_factor_over_relaxation_time_1e10_W_per_m_K2_s": {"300 K": 17, "600 K": 24, "900 K": 25}, "doping_at_that_power_factor_per_cm3": {"300 K": 7e+20, "600 K": 1e+21, "900 K": 1e+21}, "seebeck_coefficient_at_that_power_factor_microvolt_per_K": {"300 K": 174, "600 K": 201, "900 K": 240}, "gap_of_these_bands_eV": 2.5}, "structure": {"cell": {"a": 5.26, "b": 5.475, "c": 10.874, "beta": 115.37}, "sites": [["Ag", "2a", 0, 0, 0], ["Sr", "4e", 0.2836, 0.0154, 0.7586], ["Sb", "2d", 0.5, 0, 0.5], ["O", "4e", 0.2238, 0.0053, 0.3114], ["O", "4e", 0.2971, 0.7414, 0.0672], ["O", "4e", 0.3227, 0.2351, 0.067]], "relaxed_in": "r²SCAN", "starting_structure": "a calculated one from the Alexandria database"}, "ground_state": {"method": "r²SCAN", "program": "dft", "energy_above_hull_meV_per_atom": 46, "magnetic_order": "none"}, "notes_on_the_results": {"notes": ["The bands are r²SCAN's, corrected by a fit to HSE06's own levels at 50 k-points. Near the edges the fit misses a point that is left out of it by about 17 meV, on average.", "The bands have a gap of 2.50 eV, against a gap of 1.45 eV in r²SCAN with spin–orbit coupling.", "Within 0.3 eV of their top, the valence bands have maxima at the zone-boundary point k = (0.5, 0, 0) (one valley), at the zone-boundary point k = (0.5, 0.5, −0.5) (one valley, shared by 2 bands, 0.11 eV lower), at a point near k = (0.18, 0, 0.15) (2 valleys, 0.20 eV lower), at the zone-boundary point k = (0, 0, 0.5) (one valley, 0.20 eV lower) and further off at other points. Here k is in the reciprocal axes of the conventional cell. Near the valence band's top the fit misses one of HSE06's own levels by 63 meV, so a valley there may be only the fit's, and the holes' masses and coefficients may be well off. Valleys with a barrier of under 15 meV between them count as one.", "The highest power factor is sought among the dopings of 10¹⁷ to 10²¹ per cm³ that give the coefficient the carriers' own sign, and leave the Fermi level within 0.5 eV of the gap. At 600 and 900 K it is still rising at one of those limits."]}, "run_times": {"this_property": ["r²SCAN+SOC single point with band energies, 6 runs (20 atoms, 36 k-points): from 13 s (bands at 8 k-points) to 84 s (bands at 81 k-points) on 16 vCPUs, summing to 5.0 min.", "Gaussian-process model of a hybrid's correction to the bands, 4 runs: 1 to 3 s each on 4 vCPUs, summing to 9 s.", "HSE06+SOC single point with band energies, 6 runs (20 atoms, 18 k-points, light settings): from 2.0 min (bands at 6 k-points) to 3.6 min (bands at 9 k-points) on 32 vCPUs (Intel Xeon), summing to 16 min.", "BoltzTraP2, band interpolation and Boltzmann transport (20 atoms, 21 bands, 270 irreducible k-points): 8 s on 4 vCPUs (AMD EPYC).", "BoltzTraP2, band interpolation and search for valleys (20 atoms, 21 bands, 270 irreducible k-points): 4 s on 4 vCPUs (AMD EPYC).", "Together these used 10 vCPU-hours."]}}